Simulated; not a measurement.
{"what": "The passage of one Rh atom through monolayer 1T-ZrS₂ with two S vacancies, one in each face and as close as they can be.", "series": ["Metals through monolayer 1T-ZrS₂ with two S vacancies, one in each face and as close as they can be (the metal changes)", "Rh through openings in monolayer 1T-ZrS₂ (the opening changes)", "Rh through sheets with two chalcogen vacancies, one in each face and as close as they can be (the sheet changes)"], "method": "Plane-wave PAW DFT in our DFT code, with a smooth cutoff about 450 eV, Gaussian smearing of 0.01 eV, a dipole correction and a search for lower electronic states at each minimum and top. Structures, and every value that names no other method, are from r²SCAN+rVV10 on Γ alone, at its own lattice constant. The values of HSE06+rVV10, rev-vdW-DF2, RPBE are single points at those structures, and not their own minima or saddles. HSE06's rVV10 has our DFT code's own fitted damping. RPBE has no dispersion. Each value under energies includes the change that r²SCAN+rVV10 gave on a Γ-centred 3×3 k-mesh. The periodic cell is neutral, with one guest, and the sheet free-standing, with no substrate, metal film or field. Energies are static, with no zero-point or thermal terms, and with collinear spin and no spin–orbit coupling.", "search": "The learned potential PET-MAD-S 1.6 proposed the structures: it dropped the atom on up to ten spots of each face (or of one, where they're alike) and put it at 16 random places in the sheet, all within 3.4 Å of the defect's middle, and relaxed 7 ways through, of which 3 had their minima relaxed in DFT. The minima and tops given here were then relaxed in r²SCAN+rVV10, with every atom free and the cell fixed, the tops by a climbing elastic band. The atom was also dropped into the widest channel in r²SCAN+rVV10 itself. The path is the lowest over all those hops, which may be joined through copies by symmetry. Hops that looked far lower than the highest weren't climbed. No path was tried on which the atom stays behind in place of one of the sheet's, so a lower route may exist. Bands were split at their relaxed dips, which then count as stops. The landings and the path were chosen on the coarser k-mesh. In choosing the deepest minimum, one more within 0.15 eV of the lowest was also compared on the finer one.", "lab_check": "The barriers are unchecked, as we found no measured one for a metal's passage through a known opening. Against related measurements, mostly on supported sheets or bulk crystals, r²SCAN+rVV10 missed two of our marks. Taking a top under the free atom's energy plus 0.3 eV as passable, it gave 4 of 5 reported outcomes (3 of them inferred with DFT's help), but not the only one that was blocked, Au at bilayer silica. For K on graphene it gave a binding 46% (0.46 eV) stronger, and a height just over 7% lower, than those on graphite, against marks of 25% and 7%. It met our marks on 6 bond lengths in graphene's holes (1.2% off on average; 4 are EXAFS fits of N-doped carbon powders) and on adatoms' sites and magnetism (5 of 6 right, but not Co's site).", "known_errors": "The search can miss a lower path or minimum. A second one, with other random starts and twice the effort, moved 5 of 58 random cases' barriers by over 0.1 eV: one down by 0.4 eV (53%), and four up by 8 to 14%. Another learned potential led DFT to a barrier over 0.1 eV lower in 2 of 27 (by 4 to 5%), and to such a deeper minimum in 1 of 28 (by 7% of its binding). Cells about twice as large moved 10 barriers by 0.05 eV on average (1.5% of their mean, but 45% of the smallest), and their binding energies by up to 7%, though the cases that depend most on the k-mesh weren't among them. In 4 cases VASP, on the same structures, differed by up to 0.02 eV in the barrier (at most 8%) and up to 0.13 eV in the binding energy (29% of that one).", "definitions": "A minimum counts if the guest has pulled none of the sheet's atoms from its place and lies within 4.2 Å of the defect's axis, or else only where no other was found. A landing is the lowest such one that an atom dropped from that side relaxed into, which can lie within the sheet, or at which the proposed paths stopped at over 1.9 Å from the middle on that side, if the way from there has the same top. A barrier is the path's top over that landing, so it leaves out the energy to get away again afterwards. The binding energy is the free atom's and the empty sheet's, less that of the deepest minimum that counts, which needn't lie on the path. A height is over the sheet's middle plane, as that lies about the atom. The solid metal is fcc Rh.", "empty_sheet": {"cell": "Zr16S30", "unstrained_lattice_constant_A": 3.678, "faces_are_alike": true, "widest_straight_channel_radius_to_the_nuclei_A": 2.24, "cell_moment_muB": {"r²SCAN+rVV10": 2.0, "HSE06+rVV10": 2.0, "rev-vdW-DF2": 2.0, "RPBE": 2.0}, "about_the_moments": "On the finer k-mesh r²SCAN+rVV10 gives the cell 2.22 μB, so these moments, and the splitting of any levels, come partly from the coarser one.", "highest_filled_and_lowest_empty_level_from_the_upper_vacuum_eV": {"r²SCAN+rVV10": [-5.22, -5.12], "HSE06+rVV10": [-5.25, -4.98]}, "about": "This is the lowest form that was found from starts near the plain cut. One whose atoms have hopped to other sites could be lower.", "largest_move_as_the_opening_relaxed_A": 0.41}, "free_atom_moment_muB": {"r²SCAN+rVV10": 3.0, "HSE06+rVV10": 3.0, "rev-vdW-DF2": 3.0, "RPBE": 3.0}, "outcome": "In r²SCAN+rVV10 the cell's moment is 1 μB at the upper landing and 3 at the top, so the barrier assumes that the spin changes freely on the way. In r²SCAN+rVV10 the opening holds the atom 1.6 eV more tightly than the perfect sheet does, so getting away costs more than passing.", "energies": {"barrier_from_above_eV": {"r²SCAN+rVV10": 1.23, "HSE06+rVV10": 1.23, "rev-vdW-DF2": 1.04, "RPBE": 1.03}, "binding_energy_eV": {"r²SCAN+rVV10": 6.17, "HSE06+rVV10": 5.83, "rev-vdW-DF2": 6.32, "RPBE": 5.22}, "top_over_the_free_atom_eV": {"r²SCAN+rVV10": -4.84, "HSE06+rVV10": -4.46, "rev-vdW-DF2": -5.24, "RPBE": -4.16}, "top_over_the_deepest_minimum_eV": {"r²SCAN+rVV10": 1.33, "HSE06+rVV10": 1.37, "rev-vdW-DF2": 1.08, "RPBE": 1.07}, "deepest_minimum_over_the_solid_metal_eV": {"r²SCAN+rVV10": -0.38}, "top_over_the_solid_metal_eV": {"r²SCAN+rVV10": 0.94}, "deepest_minimum_over_an_adatom_on_the_perfect_sheet_eV": {"r²SCAN+rVV10": -1.65, "HSE06+rVV10": -1.61, "rev-vdW-DF2": -1.36, "RPBE": -1.25}, "top_over_an_adatom_on_the_perfect_sheet_eV": {"r²SCAN+rVV10": -0.32, "HSE06+rVV10": -0.25, "rev-vdW-DF2": -0.28, "RPBE": -0.19}}, "agreement": {"barrier_from_above": "The 4 functionals span 0.20 eV (16% of r²SCAN+rVV10's value), and agree on the sign.", "binding_energy": "The 4 functionals span 1.10 eV (18% of r²SCAN+rVV10's value), and agree on the sign.", "top_over_the_free_atom": "The 4 functionals span 1.08 eV (22% of r²SCAN+rVV10's value), and agree on the sign."}, "rates": {"about": "log₁₀ of the passages a second of an atom at the upper landing, by Arrhenius's law with an assumed, and not calculated, attempt frequency of 10¹³ per second. It leaves out getting away on the far side, and the atom's leaving by easier ways.", "at_100_C": {"r²SCAN+rVV10": -3.6, "HSE06+rVV10": -3.6, "rev-vdW-DF2": -1.0, "RPBE": -0.9, "spread_in_decades": 2.7}, "at_400_C": {"r²SCAN+rVV10": 3.8, "HSE06+rVV10": 3.8, "rev-vdW-DF2": 5.2, "RPBE": 5.3, "spread_in_decades": 1.5}}, "landing_from_above": {"height_A": 1.5, "nearest_neighbours_A": {"Zr": [2.54, 2.55, 2.55]}, "guest_hirshfeld_moment_muB": 0.0, "guest_bader_charge_e": -1.01, "largest_move_of_a_sheet_atom_A": 0.5, "cell_moment_muB": {"r²SCAN+rVV10": 1.0, "HSE06+rVV10": 1.0, "rev-vdW-DF2": 1.0, "RPBE": 1.0}, "about_the_moments": "On the finer k-mesh r²SCAN+rVV10 gives the cell 0.78 μB, so these moments, and the splitting of any levels, come partly from the coarser one.", "highest_filled_and_lowest_empty_level_from_the_upper_vacuum_eV": {"r²SCAN+rVV10": [-5.19, -5.03], "HSE06+rVV10": [-5.24, -4.88]}}, "deepest_minimum": {"height_A": 1.12, "nearest_neighbours_A": {"S": [2.42, 2.42], "Zr": [2.54, 2.54, 2.67]}, "guest_hirshfeld_moment_muB": 0.0, "guest_bader_charge_e": -0.91, "largest_move_of_a_sheet_atom_A": 0.31, "cell_moment_muB": {"r²SCAN+rVV10": 1.0, "HSE06+rVV10": 1.0, "rev-vdW-DF2": 1.0, "RPBE": 1.0}, "about_the_moments": "On the finer k-mesh r²SCAN+rVV10 gives the cell 0.78 μB, so these moments, and the splitting of any levels, come partly from the coarser one.", "highest_filled_and_lowest_empty_level_from_the_upper_vacuum_eV": {"r²SCAN+rVV10": [-5.31, -5.17], "HSE06+rVV10": [-5.36, -5.03]}}, "top_of_the_path": {"height_A": 0.82, "nearest_neighbours_A": {"S": [2.43], "Zr": [2.48, 2.56, 2.78]}, "guest_hirshfeld_moment_muB": 0.22, "guest_bader_charge_e": -0.54, "largest_move_of_a_sheet_atom_A": 0.65, "cell_moment_muB": {"r²SCAN+rVV10": 3.0, "HSE06+rVV10": 3.0, "rev-vdW-DF2": 2.97, "RPBE": 3.0}, "about_the_moments": "On the finer k-mesh r²SCAN+rVV10 gives the cell 2.55 μB, so these moments, and the splitting of any levels, come partly from the coarser one.", "highest_filled_and_lowest_empty_level_from_the_upper_vacuum_eV": {"r²SCAN+rVV10": [-5.21, -5.09], "HSE06+rVV10": [-5.27, -4.93]}, "energy_of_bending_the_sheet_alone_eV": 0.66}, "path": {"about": "From above to below, in r²SCAN+rVV10, without the finer mesh. Energies count from the landing from above, and the images' include the smearing's entropy.", "steps": [{"minimum_eV": 0.0, "height_A": 1.5, "nearest_neighbours_A": {"Zr": [2.54, 2.55, 2.55]}}, {"hop": "a copy of another by symmetry", "top_eV": 1.07, "images_height_A": [1.5, 1.5, 1.36, 1.08, 1.01], "images_eV": [0.0, 0.04, 0.37, 1.07, 1.05], "images_cell_moment_muB": [1.0, 1.0, 1.0, 1.0, 3.0]}, {"minimum_eV": 1.05, "height_A": 1.01, "nearest_neighbours_A": {"Zr": [2.52, 2.56, 2.64], "S": [2.6]}}, {"hop": "a copy of another by symmetry", "top_eV": 1.12, "images_height_A": [1.01, 0.82, 0.49, -0.29, -0.75, -0.7], "images_eV": [1.05, 1.12, 0.96, 0.78, 0.49, 0.53], "images_cell_moment_muB": [3.0, 3.0, 1.0, 3.0, 3.0, 3.0]}, {"minimum_eV": 0.53, "height_A": -0.7, "nearest_neighbours_A": {"S": [2.3, 2.41], "Zr": [2.46, 2.71, 2.83]}}, {"hop": "a copy of another by symmetry", "top_eV": 0.57, "images_height_A": [-0.7, -0.71, -0.71, -0.77, -0.87], "images_eV": [0.53, 0.55, 0.57, 0.48, 0.44], "images_cell_moment_muB": [3.0, 3.0, 3.0, 3.0, 3.0]}, {"minimum_eV": 0.44, "height_A": -0.87, "nearest_neighbours_A": {"S": [2.29, 2.31, 2.47], "Zr": [2.59, 2.66, 2.71]}}, {"hop": "climbed", "top_eV": 1.01, "images_height_A": [-0.87, -0.64, -0.57, -0.54, -0.16, 0.3, 0.73, 0.87], "images_eV": [0.44, 0.59, 1.0, 0.96, 1.01, 0.77, 0.48, 0.44], "images_cell_moment_muB": [3.0, 3.0, 1.0, 1.0, 1.0, 3.0, 3.0, 3.0]}, {"minimum_eV": 0.44, "height_A": 0.87, "nearest_neighbours_A": {"S": [2.29, 2.31, 2.47], "Zr": [2.59, 2.66, 2.71]}}, {"hop": "climbed", "top_eV": 0.57, "images_height_A": [0.87, 0.77, 0.71, 0.71, 0.7], "images_eV": [0.44, 0.48, 0.57, 0.55, 0.53], "images_cell_moment_muB": [3.0, 3.0, 3.0, 3.0, 3.0]}, {"minimum_eV": 0.53, "height_A": 0.7, "nearest_neighbours_A": {"S": [2.3, 2.41], "Zr": [2.46, 2.71, 2.83]}}, {"hop": "climbed", "top_eV": 1.12, "images_height_A": [0.7, 0.75, 0.29, -0.49, -0.82, -1.01], "images_eV": [0.53, 0.49, 0.78, 0.96, 1.12, 1.05], "images_cell_moment_muB": [3.0, 3.0, 3.0, 1.0, 3.0, 3.0]}, {"minimum_eV": 1.05, "height_A": -1.01, "nearest_neighbours_A": {"Zr": [2.52, 2.56, 2.64], "S": [2.6]}}, {"hop": "climbed", "top_eV": 1.07, "images_height_A": [-1.01, -1.08, -1.36, -1.5, -1.5], "images_eV": [1.05, 1.07, 0.37, 0.04, 0.0], "images_cell_moment_muB": [3.0, 1.0, 1.0, 1.0, 1.0]}, {"minimum_eV": 0.0, "height_A": -1.5, "nearest_neighbours_A": {"Zr": [2.54, 2.55, 2.55]}}], "crosses_this_far_from_the_axis_A": 0.6, "higher_paths_tops_eV": [1.22, 1.22, 1.36]}, "structures": {"about": "Cartesian positions in Å, from r²SCAN+rVV10, of the guest and of 24 of the sheet's atoms about its way.", "cell": [[14.714, 0.0, 0.0], [-7.357, 12.742, 0.0], [0.0, 0.0, 17.0]], "empty": ["Zr -1.08 1.88 0.00", "Zr -2.81 4.87 0.00", "S -0.90 3.76 1.49", "S -2.80 2.66 -1.49", "Zr 2.81 -4.87 0.00", "Zr 1.08 -1.88 0.00", "S 2.80 -2.66 1.49", "S 0.90 -3.76 -1.49", "Zr 3.03 1.75 -0.27", "S 4.54 0.57 1.35", "S 2.62 -0.50 -1.39", "Zr 0.93 4.80 -0.05", "S 2.76 3.65 1.35", "S 0.88 2.52 -1.39", "S -0.93 5.82 -1.49", "Zr 4.62 -1.59 -0.05", "S 4.75 2.74 -1.58", "Zr -4.62 1.59 0.05", "S -2.62 0.50 1.38", "S -4.54 -0.57 -1.35", "Zr -0.93 -4.80 0.05", "Zr -3.03 -1.75 0.27", "S -0.88 -2.52 1.39", "S -2.76 -3.65 -1.35"], "landing_from_above": ["Rh 0.90 0.52 1.52", "Zr -0.83 1.81 0.17", "Zr -2.80 4.81 -0.08", "S -0.89 3.83 1.49", "S -2.71 2.61 -1.39", "Zr 2.77 -4.83 -0.07", "Zr 1.16 -1.63 0.17", "S 2.87 -2.68 1.50", "S 0.90 -3.65 -1.39", "Zr 2.64 1.52 -0.05", "S 4.56 0.49 1.39", "S 2.73 -0.59 -1.51", "Zr 0.96 4.82 -0.10", "S 2.71 3.71 1.39", "S 0.86 2.66 -1.51", "S -0.93 5.83 -1.53", "Zr 4.66 -1.58 -0.10", "S 4.61 2.66 -1.44", "Zr -4.58 1.59 0.03", "S -2.65 0.51 1.43", "S -4.49 -0.58 -1.33", "Zr -0.91 -4.76 0.04", "Zr -3.02 -1.74 0.36", "S -0.88 -2.55 1.43", "S -2.75 -3.60 -1.33"], "deepest_minimum": ["Rh -0.67 -0.39 1.16", "Zr -1.01 1.81 -0.08", "Zr -2.81 4.83 -0.03", "S -0.90 3.74 1.43", "S -2.87 2.65 -1.48", "Zr 2.78 -4.85 -0.03", "Zr 1.06 -1.78 -0.08", "S 2.79 -2.65 1.44", "S 0.86 -3.81 -1.48", "Zr 2.93 1.69 -0.25", "S 4.51 0.54 1.34", "S 2.69 -0.54 -1.49", "Zr 0.92 4.81 -0.08", "S 2.72 3.63 1.34", "S 0.88 2.60 -1.49", "S -0.94 5.83 -1.51", "Zr 4.62 -1.61 -0.07", "S 4.68 2.70 -1.53", "Zr -4.56 1.60 0.09", "S -2.82 0.65 1.57", "S -4.50 -0.57 -1.32", "Zr -0.90 -4.75 0.09", "Zr -2.85 -1.65 0.28", "S -0.84 -2.77 1.57", "S -2.74 -3.62 -1.32"], "top_of_the_path": ["Rh 0.74 0.44 0.82", "Zr -0.83 1.90 -0.42", "Zr -2.76 4.83 -0.17", "S -0.81 3.71 1.18", "S -2.83 2.68 -1.68", "Zr 2.81 -4.93 0.10", "Zr 0.98 -2.09 0.57", "S 2.92 -2.85 1.78", "S 0.87 -3.74 -1.22", "Zr 2.88 1.85 -0.24", "S 4.52 0.68 1.40", "S 2.18 -0.48 -0.91", "Zr 0.94 4.93 -0.31", "S 2.66 3.76 1.29", "S 1.05 2.82 -1.81", "S -0.97 5.94 -1.66", "Zr 4.58 -1.57 0.19", "S 4.75 2.71 -1.57", "Zr -4.52 1.58 -0.05", "S -2.34 0.52 1.15", "S -4.50 -0.63 -1.35", "Zr -0.96 -4.91 0.19", "Zr -3.00 -1.77 0.35", "S -1.08 -2.77 1.74", "S -2.67 -3.62 -1.28"]}, "run_times": ["relaxation with r²SCAN+rVV10 in our DFT code (3 atoms): 7 s on 8 vCPUs (AMD EPYC).", "starting structures, relaxed by the learned potential PET-MAD-S 1.6 (46 atoms): 48 s on 4 vCPUs (AMD EPYC).", "r²SCAN+rVV10 relaxations in our DFT code, with searches for lower electronic states, 29 runs (46 to 47 atoms): 164 to 820 s each on 16 vCPUs (AMD EPYC, Intel Xeon, Intel Xeon 6975P-C).", "a search for resting places and paths, by the learned potential PET-MAD-S 1.6 (47 atoms): 243 s on 8 vCPUs (AMD EPYC).", "r²SCAN+rVV10 climbing elastic band in our DFT code, with a search for lower electronic states at its top, 9 runs (47 atoms): 300 to 878 s each on 16 vCPUs (AMD EPYC, Intel Xeon).", "single points in our DFT code, with searches for lower electronic states, by r²SCAN+rVV10, rev-vdW-DF2, RPBE, 5 runs (1 to 47 atoms): 60 to 721 s each on 16 vCPUs (AMD EPYC, AMD EPYC 9755).", "HSE06+rVV10 single point in our DFT code, started from r²SCAN+rVV10's, with searches for lower electronic states, 3 runs (1 to 47 atoms): 14 to 41 s each on one H200.", "HSE06+rVV10 single point in our DFT code, started from r²SCAN+rVV10's, with searches for lower electronic states, 2 runs (47 atoms): 45 to 64 s each on one H100.", "single points in our DFT code, with searches for lower electronic states, by r²SCAN+rVV10 (46 atoms): 179 s on 16 vCPUs (Intel Xeon).", "r²SCAN+rVV10 relaxation of the solid metal in our DFT code (1 atoms): 10 s on 8 vCPUs (AMD EPYC)."]}